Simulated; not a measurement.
{"formula": "Ca3Au3Zn8", "space_group": "Immm", "property": "relaxed structure and formation energy", "method": {"name": "r²SCAN", "program": "dft", "known_error": "On alloys and other crystals with few anions or none in our tests, it missed measured formation enthalpies by 0.05 eV per atom and volumes by 1.5% on average. Its competing phases and elements may have used any of our builds. Put on one zero, their energies agreed within 0.13 meV per atom in nine of ten, but about one magnetic run in fifty ended in another state."}, "notes": ["A learned potential took the relaxation's first steps, and DFT finished it. No distortion of lower symmetry was looked for, except any that an order of spins or orbitals brings, so the crystal may be unstable against one.", "The values with spin–orbit coupling rest on a further run, with no atom moved. All the others leave it out.", "The hull is built from a list of measured and predicted phases of these elements, in the same method. Most of those were relaxed by a learned potential and then loosely by DFT, which in a few left the potential's cell as it was.", "In our tests the cohesive energies of 22 transition metals missed by 0.4 eV per atom on average, and a compound carries its elements' errors in proportion.", "The states at the Fermi level are averaged over about 0.1 eV.", "A label such as Ca1 counts that element's sites, in the structure's order.", "The formation energy is relative to fcc Ca, fcc Au and hcp Zn.", "Our list of phases has no other structure of this formula, so none was compared."], "values": {"formation_energy_eV_per_atom": -0.413, "energy_above_hull_meV_per_atom": 55, "cohesive_energy_eV_per_atom": 2.43, "band_gap_eV": 0.0, "states_at_fermi_level_per_eV_per_atom": 0.41, "unenhanced_sommerfeld_coefficient_mJ_per_K2_per_mol_of_atoms": 0.98, "density_g_per_cm3": 7.83, "volume_Å3_per_atom": 18.69, "magnetic_order": "none", "formation_energy_with_spin_orbit_eV_per_atom": -0.421, "band_gap_with_spin_orbit_eV": 0.0, "states_at_fermi_level_with_spin_orbit_per_eV_per_atom": 0.41, "dimensions_of_bonding": 3, "is_polar": false, "nearest_neighbours_Å": {"Zn–Zn": 2.6, "Au–Zn": 2.62, "Ca–Zn": 3.04}, "neighbours": {"Ca1": "12 Zn (4 at 3.04 and 8 at 3.48 Å) and 4 Au at 3.23 Å", "Ca2": "12 Zn at 3.08 to 3.59 Å and 4 Au (2 at 3.19 and 2 at 3.22 Å)", "Au1": "4 Zn at 2.66 Å, 4 Au at 3.10 Å and 4 Ca at 3.19 Å [cuboctahedron]", "Au2": "6 Zn (2 at 2.62 and 4 at 2.74 Å), 2 Au at 3.10 Å and 4 Ca (2 at 3.22 and 2 at 3.23 Å)", "Zn1": "3 Zn at 2.60 Å, 3 Au (1 at 2.66 and 2 at 2.74 Å) and 4 Ca (1 at 3.04, 2 at 3.08 and 1 at 3.59 Å) [1 more Zn at 3.33 Å]", "Zn2": "4 Zn (3 at 2.60 and 1 at 2.61 Å), 1 Au at 2.62 Å and 5 Ca (2 at 3.11, 1 at 3.32 and 2 at 3.48 Å) [2 more Zn at 3.44 Å]"}, "lowest_mixture_of_other_formulas": [{"formula": "Ca4Zn51", "space_group": "R-3", "share_of_atoms": 0.385, "formation_energy_eV_per_atom": -0.196, "structure_is_from": "the Materials Project"}, {"formula": "Ca3Au4Zn4", "space_group": "Immm", "share_of_atoms": 0.308, "formation_energy_eV_per_atom": -0.619, "structure_is_by_analogy": true}, {"formula": "CaAuZn", "space_group": "Pnma", "share_of_atoms": 0.307, "formation_energy_eV_per_atom": -0.66, "structure_is_by_analogy": true}], "energy_above_that_mixture_meV_per_atom": 55}, "structure": {"cell": {"a": 4.335, "b": 9.239, "c": 13.068}, "sites": [["Ca", "2a", 0, 0, 0], ["Ca", "4i", 0, 0, 0.3211], ["Au", "2d", 0.5, 0, 0.5], ["Au", "4h", 0, 0.2402, 0.5], ["Zn", "8l", 0, 0.2754, 0.1274], ["Zn", "8l", 0, 0.3588, 0.3177]], "relaxed_in": "r²SCAN", "before_relaxation": {"source": "a calculated one from the Alexandria database", "space_group": "Immm", "cell": {"a": 4.351, "b": 9.484, "c": 13.204}, "sites": [["Ca", "2a", 0, 0, 0], ["Ca", "4i", 0, 0, 0.3218], ["Au", "2d", 0.5, 0, 0.5], ["Au", "4h", 0, 0.2375, 0.5], ["Zn", "8l", 0, 0.275, 0.1289], ["Zn", "8l", 0, 0.3628, 0.3188]]}}, "notes_on_the_results": {"notes": ["No lower state came from starting with parallel spins."]}, "run_times": {"relaxation_and_ground_state": ["The learned potential PET-MAD, first guess at the structure, which DFT may not use (14 atoms): 17 s on 4 vCPUs (AMD EPYC).", "r²SCAN single point, 2 runs (14 atoms): 21 s (135 k-points, light settings) and 24 s (40 k-points, spin-polarised) on 4 vCPUs (Intel Xeon).", "r²SCAN single point, 3 runs (14 atoms): from 13 s (135 k-points, spin-polarised, light settings) to 22 s (400 k-points) on 16 vCPUs (Intel Xeon), summing to 51 s.", "r²SCAN relaxation, 2 runs (14 atoms, 5 steps): 9 s (135 k-points) and 16 s (400 k-points) on 16 vCPUs (AMD EPYC).", "r²SCAN single point with band energies (14 atoms, 189 k-points, bands at 161 k-points): 15 s on 16 vCPUs (AMD EPYC).", "r²SCAN single point with density of states (14 atoms, 135 k-points, 1,080-point k-mesh for the density of states): 14 s on 16 vCPUs (AMD EPYC).", "r²SCAN+SOC single point with density of states (14 atoms, 135 k-points, 1,080-point k-mesh for the density of states): 55 s on 16 vCPUs (AMD EPYC).", "Together these used 47 vCPU-minutes."]}}